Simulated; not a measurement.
{"material": "amorphous Al₀.₉La₀.₁O₁.₅ on InGaAs₂", "family": "amorphous insulators on silicon, germanium and other cubic channels", "design": {"channel": "InGaAs2", "host": "Al", "guest": "La", "share": 0.1, "nitrogen": 0}, "what": "one periodic stack of amorphous Al₀.₉La₀.₁O₁.₅ and InGaAs₂(001), with two interfaces", "formula": "Al59Ga24In24La7As40O111", "method": "A stack is periodic, with two abrupt interfaces on InGaAs₂(001), and has no native oxide, interlayer, hydrogen or fixed charge. Both of the channel's faces end in Ga and In. The insulator has just enough extra anions to take the electrons of the faces' cut bonds. The channel is an unstrained, ordered cell of eight atoms, and not a random alloy. The insulator was melted and quenched between the faces by the learned potential PET-MAD, with every mass set to 25 u, under restraints that keep the channel whole, its back bonds free of anions, the anions apart and the film unpolarised. Then r²SCAN relaxed it for up to about eight steps at one k-point, with the channel's inner planes held, and lined up the two sides by the potentials at their atoms. The insulator's edges are medians over 6 cells of the glass alone, which PET-MAD quenched and r²SCAN relaxed. They are from PBE0 with 1/ε∞ of exact exchange, in one snapshot of PET-MAD's zero-point and 300 K vibrations. The channel's edges are HSE06's at r²SCAN's lattice, with the valence edge raised as spin–orbit coupling raises r²SCAN's. The code is our DFT code, but for the channel's lattice and spin–orbit shift and the glass's ε∞, which are VASP's.", "check_against_measurements": {"summary": "This method failed its check, against internal photoemission from one group on 12 channels and photoemission from seven groups on silicon. Between channels, a change in the insulator's conduction edge over the channel's valence edge was 0.68 eV off (root mean square), where 0.5 was allowed and predicting no change gives 0.70. A change of insulator was 0.69 eV off for electrons, against 0.64, and 0.87 for holes, against 0.92. Without silica, both were about twice as far off as predicting no change. Against internal photoemission, the conduction edges of insulators other than silica lay 0.5 eV too low on silicon, on average, and 0.5 eV too high on germanium. Barriers for holes were 0.7 eV too high on average, and Al₂O₃'s and HfO₂'s on silicon 0.9 to 2.3 eV too high. Nine of the alloy channels weren't compared, SiGe among them. The channel's gap, which the barrier for electrons subtracts, is unchecked, as are the density, the permittivity and the bonds.", "properties": {}}, "caveats": ["The potential feels no long-range field, and it sets where the ions near the interface end up, and so the interface's dipole. Melting eight pairs again in r²SCAN moved their mean barriers by up to 0.7 eV, and the standard errors leave that out.", "A stack has a gap if r²SCAN gives it over 0.3 eV at its one k-point. The others are averaged in, and the mean is unsound if they are the majority.", "By our own rule, a cell is partly crystallised if its cations' strongest Bragg peak is over half a perfect crystal's. Glassy ones have 0.15 to 0.4 of it, and some lie between.", "The hybrid's gaps of these glasses can miss those of real films by about 2 eV either way. Silica's is 9.9 eV against a measured 8.9 (Afanas'ev and Stesmans, 2000)."], "against_photoemission": "This very pair wasn't compared. In the check's Al₂O₃ on InGaAs₂, the insulator's conduction edge over the channel's valence edge is 0.27 eV below one group's measured value, and the barrier for holes is 1.33 eV above what follows from that group's gap of the insulator. This design may miss by another amount.", "this_stack": {"electron_barrier_ev": 3.222, "hole_barrier_ev": 3.322, "r2scan_gap_at_one_k_point_ev": 1.438}, "mean_of_all_stacks": {"electron_barrier_ev": 2.907, "hole_barrier_ev": 3.636, "percent_with_a_gap": 100.0}, "partly_crystallised": false, "strongest_bragg_peak_of_the_cations": 0.13, "mean_atom_of_the_channel_faces": {"bonds_to_insulator_anions": 2.062, "bonds_to_insulator_cations": 0.375, "bonds_along_the_face": 0.0, "share_with_under_four_bonds": 0.062}, "largest_force_left_ev_angstrom": 0.11, "quench_ps": 13.8, "structure_from_learned_potential": {"lattice_angstrom": [[11.782, 0.0, 0.0], [0.0, 11.782, 0.0], [0.0, 0.0, 32.932]], "sites_fractional": [["Ga", 0.0164, 0.0229, 0.4417], ["In", 0.2282, 0.2583, 0.4443], ["Ga", 0.0256, 0.5203, 0.4345], ["In", 0.2539, 0.7329, 0.4459], ["Ga", 0.5211, 0.0206, 0.4448], ["In", 0.727, 0.247, 0.455], ["Ga", 0.5402, 0.5375, 0.4548], ["In", 0.7504, 0.7594, 0.4494], ["As", 0.1196, 0.3794, 0.3927], ["As", 0.3863, 0.139, 0.4055], ["As", 0.1221, 0.8759, 0.4043], ["As", 0.4076, 0.6327, 0.4039], ["As", 0.6202, 0.3875, 0.4067], ["As", 0.8807, 0.1411, 0.4048], ["As", 0.6288, 0.8864, 0.401], ["As", 0.8862, 0.639, 0.4022], ["Ga", 0.9987, 0.2518, 0.3555], ["In", 0.2568, 0.0059, 0.3592], ["Ga", 0.004, 0.7562, 0.3573], ["In", 0.266, 0.5124, 0.3573], ["Ga", 0.5033, 0.2577, 0.3594], ["In", 0.7589, 0.0089, 0.3568], ["Ga", 0.5091, 0.7597, 0.3577], ["In", 0.7555, 0.5037, 0.3586], ["As", 0.1151, 0.125, 0.313], ["As", 0.385, 0.375, 0.313], ["As", 0.1151, 0.625, 0.313], ["As", 0.385, 0.875, 0.313], ["As", 0.6151, 0.125, 0.313], ["As", 0.885, 0.375, 0.313], ["As", 0.6151, 0.625, 0.313], ["As", 0.885, 0.875, 0.313], ["Ga", 0.0, 0.0, 0.2683], ["In", 0.25, 0.25, 0.2683], ["Ga", 0.0, 0.5, 0.2683], ["In", 0.25, 0.75, 0.2683], ["Ga", 0.5, 0.0, 0.2683], ["In", 0.75, 0.25, 0.2683], ["Ga", 0.5, 0.5, 0.2683], ["In", 0.75, 0.75, 0.2683], ["As", 0.1151, 0.375, 0.2236], ["As", 0.385, 0.125, 0.2236], ["As", 0.1151, 0.875, 0.2236], ["As", 0.385, 0.625, 0.2236], ["As", 0.6151, 0.375, 0.2236], ["As", 0.885, 0.125, 0.2236], ["As", 0.6151, 0.875, 0.2236], ["As", 0.885, 0.625, 0.2236], ["Ga", 0.0, 0.25, 0.1789], ["In", 0.25, 0.0, 0.1789], ["Ga", 0.0, 0.75, 0.1789], ["In", 0.25, 0.5, 0.1789], ["Ga", 0.5, 0.25, 0.1789], ["In", 0.75, 0.0, 0.1789], ["Ga", 0.5, 0.75, 0.1789], ["In", 0.75, 0.5, 0.1789], ["As", 0.1151, 0.125, 0.1342], ["As", 0.385, 0.375, 0.1342], ["As", 0.1151, 0.625, 0.1342], ["As", 0.385, 0.875, 0.1342], ["As", 0.6151, 0.125, 0.1342], ["As", 0.885, 0.375, 0.1342], ["As", 0.6151, 0.625, 0.1342], ["As", 0.885, 0.875, 0.1342], ["Ga", 0.0016, 0.0024, 0.09], ["In", 0.25, 0.2454, 0.0864], ["Ga", 0.0009, 0.4986, 0.0921], ["In", 0.2508, 0.7531, 0.088], ["Ga", 0.5029, 0.0026, 0.0866], ["In", 0.7403, 0.2567, 0.0917], ["Ga", 0.4851, 0.514, 0.0926], ["In", 0.7427, 0.7606, 0.0906], ["As", 0.1068, 0.3778, 0.0449], ["As", 0.389, 0.1229, 0.0378], ["As", 0.1301, 0.8949, 0.0398], ["As", 0.3795, 0.6252, 0.0412], ["As", 0.6045, 0.3942, 0.0539], ["As", 0.8791, 0.1321, 0.05], ["As", 0.6248, 0.8829, 0.0404], ["As", 0.8819, 0.6277, 0.0515], ["Ga", 0.9503, 0.2896, 0.0065], ["In", 0.3037, 0.9673, 0.9855], ["Ga", 0.0384, 0.7223, 0.0212], ["In", 0.2381, 0.495, 0.9967], ["Ga", 0.4964, 0.2859, 0.0051], ["In", 0.7795, 0.0052, 0.9973], ["Ga", 0.5131, 0.7454, 0.9993], ["In", 0.7264, 0.522, 0.0083], ["O", 0.8332, 0.6761, 0.6838], ["Al", 0.722, 0.9525, 0.9144], ["Al", 0.1324, 0.7084, 0.8654], ["Al", 0.5896, 0.2463, 0.772], ["O", 0.8189, 0.896, 0.6513], ["O", 0.8099, 0.2416, 0.9085], ["O", 0.8375, 0.8932, 0.8027], ["Al", 0.3921, 0.5898, 0.8702], ["O", 0.1955, 0.8379, 0.7503], ["O", 0.037, 0.463, 0.7707], ["Al", 0.7729, 0.7473, 0.6405], ["Al", 0.2916, 0.6056, 0.5798], ["O", 0.7266, 0.2691, 0.7493], ["Al", 0.5049, 0.7594, 0.6013], ["O", 0.5053, 0.6645, 0.8885], ["O", 0.4618, 0.7522, 0.6831], ["O", 0.2107, 0.5293, 0.6184], ["O", 0.0596, 0.7803, 0.9112], ["La", 0.4182, 0.854, 0.8916], ["O", 0.8244, 0.8044, 0.5034], ["Al", 0.5706, 0.1866, 0.5238], ["Al", 0.2669, 0.7746, 0.79], ["O", 0.5005, 0.0623, 0.87], ["O", 0.609, 0.9418, 0.8116], ["O", 0.9688, 0.0968, 0.6184], ["O", 0.3503, 0.9825, 0.5494], ["La", 0.0345, 0.6557, 0.6044], ["O", 0.4354, 0.2389, 0.5299], ["Al", 0.2978, 0.1527, 0.7981], ["O", 0.5503, 0.837, 0.7553], ["Al", 0.38, 0.3718, 0.5181], ["O", 0.653, 0.4198, 0.6805], ["Al", 0.4845, 0.4722, 0.5911], ["Al", 0.0158, 0.1585, 0.782], ["O", 0.9352, 0.2406, 0.5279], ["Al", 0.422, 0.1219, 0.7225], ["O", 0.9725, 0.1895, 0.9668], ["Al", 0.0457, 0.6118, 0.7836], ["Al", 0.3376, 0.3588, 0.9287], ["Al", 0.1618, 0.9375, 0.6523], ["O", 0.8529, 0.9199, 0.9407], ["Al", 0.933, 0.9456, 0.6182], ["O", 0.2804, 0.4053, 0.781], ["O", 0.3952, 0.5344, 0.8203], ["Al", 0.8693, 0.0034, 0.8353], ["O", 0.1664, 0.8274, 0.8326], ["Al", 0.8341, 0.916, 0.7054], ["O", 0.608, 0.1252, 0.4758], ["O", 0.3753, 0.6897, 0.7565], ["O", 0.4447, 0.269, 0.6922], ["O", 0.335, 0.2203, 0.7502], ["La", 0.7157, 0.675, 0.5464], ["O", 0.081, 0.6564, 0.6777], ["O", 0.8534, 0.404, 0.9838], ["O", 0.1782, 0.4002, 0.8471], ["O", 0.6925, 0.282, 0.5241], ["O", 0.8926, 0.6064, 0.941], ["O", 0.115, 0.9043, 0.5358], ["Al", 0.325, 0.5543, 0.7717], ["O", 0.7859, 0.3593, 0.8293], ["Al", 0.7773, 0.3448, 0.658], ["O", 0.3828, 0.8386, 0.8187], ["Al", 0.1067, 0.15, 0.6062], ["O", 0.1946, 0.6289, 0.7885], ["O", 0.7457, 0.7023, 0.7973], ["O", 0.1083, 0.6372, 0.9816], ["O", 0.8946, 0.3714, 0.6868], ["O", 0.203, 0.4158, 0.9382], ["O", 0.3885, 0.0398, 0.7742], ["O", 0.3429, 0.2191, 0.9081], ["O", 0.5079, 0.7785, 0.5484], ["Al", 0.0315, 0.1346, 0.5116], ["Al", 0.8669, 0.7533, 0.8237], ["La", 0.6883, 0.6689, 0.9079], ["Al", 0.3349, 0.3986, 0.8346], ["O", 0.0915, 0.5781, 0.8934], ["O", 0.265, 0.0006, 0.9255], ["O", 0.2081, 0.0328, 0.6125], ["O", 0.7765, 0.3272, 0.6046], ["O", 0.0672, 0.0154, 0.7816], ["Al", 0.9704, 0.7187, 0.7028], ["Al", 0.0986, 0.9361, 0.7346], ["Al", 0.6481, 0.4647, 0.7324], ["O", 0.1785, 0.2733, 0.6159], ["O", 0.109, 0.141, 0.4658], ["Al", 0.6791, 0.2058, 0.9349], ["O", 0.5048, 0.3438, 0.6162], ["O", 0.094, 0.1884, 0.8957], ["O", 0.9563, 0.0077, 0.495], ["O", 0.2274, 0.7414, 0.587], ["O", 0.4302, 0.616, 0.6037], ["Al", 0.1703, 0.7578, 0.5363], ["Al", 0.7765, 0.6566, 0.7413], ["O", 0.6827, 0.2149, 0.666], ["O", 0.8394, 0.4714, 0.542], ["O", 0.6156, 0.4965, 0.5678], ["O", 0.9992, 0.6791, 0.8289], ["O", 0.5681, 0.1314, 0.738], ["Al", 0.5076, 0.7135, 0.7313], ["O", 0.268, 0.8441, 0.6659], ["O", 0.9802, 0.3847, 0.9098], ["Al", 0.9123, 0.4065, 0.7376], ["Al", 0.6943, 0.8457, 0.7801], ["Al", 0.1537, 0.4928, 0.5035], ["Al", 0.1987, 0.3993, 0.5918], ["La", 0.2743, 0.6508, 0.679], ["O", 0.47, 0.4628, 0.4942], ["O", 0.6288, 0.6499, 0.9781], ["La", 0.7999, 0.136, 0.5738], ["O", 0.1272, 0.1273, 0.5518], ["O", 0.1461, 0.2237, 0.7928], ["O", 0.682, 0.0624, 0.9477], ["Al", 0.6259, 0.059, 0.8419], ["O", 0.6507, 0.6305, 0.4757], ["O", 0.3896, 0.3737, 0.9779], ["O", 0.383, 0.4397, 0.8866], ["O", 0.4631, 0.8953, 0.619], ["Al", 0.8688, 0.4604, 0.9339], ["O", 0.6163, 0.8544, 0.9107], ["Al", 0.1227, 0.967, 0.8306], ["Al", 0.464, 0.2044, 0.8749], ["O", 0.741, 0.4638, 0.9063], ["O", 0.9942, 0.9655, 0.8631], ["O", 0.6188, 0.613, 0.7334], ["Al", 0.5581, 0.3121, 0.6627], ["Al", 0.2238, 0.1196, 0.8959], ["O", 0.2876, 0.7913, 0.5034], ["O", 0.0479, 0.8618, 0.63], ["O", 0.3524, 0.4965, 0.7202], ["Al", 0.3859, 0.355, 0.7335], ["O", 0.5977, 0.2644, 0.8917], ["O", 0.7915, 0.496, 0.7475], ["Al", 0.704, 0.1515, 0.714], ["Al", 0.4092, 0.8858, 0.6684], ["La", 0.4332, 0.0876, 0.6032], ["O", 0.5319, 0.3795, 0.7577], ["O", 0.2172, 0.599, 0.5332], ["O", 0.2332, 0.068, 0.8428], ["O", 0.1523, 0.5885, 0.4582], ["O", 0.9741, 0.8663, 0.7152], ["Al", 0.412, 0.8653, 0.521], ["O", 0.0888, 0.4265, 0.5553], ["O", 0.8037, 0.0507, 0.7208], ["O", 0.28, 0.6846, 0.8778], ["Al", 0.9437, 0.8668, 0.9017], ["O", 0.4118, 0.8322, 0.9686], ["O", 0.8808, 0.9433, 0.5686], ["O", 0.1315, 0.0226, 0.6943], ["Al", 0.9669, 0.2333, 0.9172], ["O", 0.4198, 0.0296, 0.6813], ["O", 0.937, 0.2756, 0.7641], ["O", 0.4677, 0.9158, 0.4771], ["O", 0.8509, 0.6978, 0.5992], ["O", 0.8396, 0.7878, 0.8754], ["Al", 0.033, 0.6477, 0.9352], ["O", 0.3445, 0.4358, 0.5673], ["O", 0.8946, 0.1352, 0.8145], ["O", 0.9408, 0.6644, 0.7514], ["Al", 0.9518, 0.8699, 0.5271], ["Al", 0.7227, 0.3968, 0.5602], ["O", 0.6246, 0.269, 0.9766], ["O", 0.7531, 0.8157, 0.7318], ["Al", 0.2057, 0.9978, 0.5582], ["Al", 0.1159, 0.4331, 0.8947], ["O", 0.0195, 0.7285, 0.5374], ["O", 0.642, 0.731, 0.6171], ["O", 0.3909, 0.254, 0.8299], ["Al", 0.4703, 0.9213, 0.7887], ["O", 0.0148, 0.4424, 0.4838], ["Al", 0.9588, 0.3914, 0.5298], ["O", 0.7529, 0.0262, 0.8687], ["O", 0.2459, 0.3705, 0.4939], ["Al", 0.1389, 0.3729, 0.7947], ["Al", 0.8075, 0.2502, 0.7958], ["O", 0.6028, 0.1051, 0.5674], ["Al", 0.7297, 0.3415, 0.8761], ["O", 0.6504, 0.1844, 0.815]]}, "structure_after_r2scan": {"lattice_angstrom": [[11.782, 0.0, 0.0], [0.0, 11.782, 0.0], [0.0, 0.0, 32.932]], "sites_fractional": [["Ga", 0.0099, 0.0104, 0.4412], ["In", 0.2219, 0.2434, 0.4434], ["Ga", 0.0176, 0.5095, 0.4335], ["In", 0.2469, 0.7196, 0.4453], ["Ga", 0.5151, 0.0062, 0.4445], ["In", 0.7225, 0.2343, 0.4556], ["Ga", 0.5332, 0.5259, 0.4532], ["In", 0.7439, 0.7475, 0.4487], ["As", 0.116, 0.3705, 0.3923], ["As", 0.3843, 0.1315, 0.4054], ["As", 0.1184, 0.8668, 0.4041], ["As", 0.4038, 0.627, 0.403], ["As", 0.6173, 0.3764, 0.4065], ["As", 0.8775, 0.135, 0.4049], ["As", 0.6245, 0.8775, 0.4007], ["As", 0.883, 0.6334, 0.4012], ["Ga", 0.994, 0.2464, 0.3552], ["In", 0.2525, 0.001, 0.3597], ["Ga", 0.0008, 0.752, 0.3568], ["In", 0.2612, 0.5072, 0.3579], ["Ga", 0.5004, 0.253, 0.3594], ["In", 0.7545, 0.0043, 0.3573], ["Ga", 0.5048, 0.7552, 0.3573], ["In", 0.7504, 0.4978, 0.359], ["As", 0.1151, 0.125, 0.313], ["As", 0.385, 0.375, 0.313], ["As", 0.1151, 0.625, 0.313], ["As", 0.385, 0.875, 0.313], ["As", 0.6151, 0.125, 0.313], ["As", 0.885, 0.375, 0.313], ["As", 0.6151, 0.625, 0.313], ["As", 0.885, 0.875, 0.313], ["Ga", 0.0, 0.0, 0.2683], ["In", 0.25, 0.25, 0.2683], ["Ga", 0.0, 0.5, 0.2683], ["In", 0.25, 0.75, 0.2683], ["Ga", 0.5, 0.0, 0.2683], ["In", 0.75, 0.25, 0.2683], ["Ga", 0.5, 0.5, 0.2683], ["In", 0.75, 0.75, 0.2683], ["As", 0.1151, 0.375, 0.2236], ["As", 0.385, 0.125, 0.2236], ["As", 0.1151, 0.875, 0.2236], ["As", 0.385, 0.625, 0.2236], ["As", 0.6151, 0.375, 0.2236], ["As", 0.885, 0.125, 0.2236], ["As", 0.6151, 0.875, 0.2236], ["As", 0.885, 0.625, 0.2236], ["Ga", 0.0, 0.25, 0.1789], ["In", 0.25, 0.0, 0.1789], ["Ga", 0.0, 0.75, 0.1789], ["In", 0.25, 0.5, 0.1789], ["Ga", 0.5, 0.25, 0.1789], ["In", 0.75, 0.0, 0.1789], ["Ga", 0.5, 0.75, 0.1789], ["In", 0.75, 0.5, 0.1789], ["As", 0.1151, 0.125, 0.1342], ["As", 0.385, 0.375, 0.1342], ["As", 0.1151, 0.625, 0.1342], ["As", 0.385, 0.875, 0.1342], ["As", 0.6151, 0.125, 0.1342], ["As", 0.885, 0.375, 0.1342], ["As", 0.6151, 0.625, 0.1342], ["As", 0.885, 0.875, 0.1342], ["Ga", 0.0044, 0.9979, 0.0911], ["In", 0.2504, 0.2425, 0.086], ["Ga", 0.0036, 0.4937, 0.0911], ["In", 0.2539, 0.7488, 0.0877], ["Ga", 0.5065, 0.9975, 0.0853], ["In", 0.7348, 0.2617, 0.0924], ["Ga", 0.4868, 0.5118, 0.0915], ["In", 0.7399, 0.7635, 0.0899], ["As", 0.0991, 0.3636, 0.0428], ["As", 0.3867, 0.1161, 0.038], ["As", 0.1292, 0.8891, 0.0393], ["As", 0.3774, 0.6183, 0.0398], ["As", 0.6053, 0.3948, 0.0506], ["As", 0.8703, 0.1209, 0.055], ["As", 0.6302, 0.8862, 0.0377], ["As", 0.8826, 0.6262, 0.0529], ["Ga", 0.9348, 0.2661, 0.0075], ["In", 0.3015, 0.9549, 0.9859], ["Ga", 0.039, 0.7161, 0.0204], ["In", 0.235, 0.4803, 0.9966], ["Ga", 0.4922, 0.2779, 0.0051], ["In", 0.8046, 0.0157, 0.9906], ["Ga", 0.516, 0.7419, 0.0001], ["In", 0.7371, 0.5234, 0.0071], ["O", 0.8182, 0.6486, 0.6833], ["Al", 0.7065, 0.9275, 0.9153], ["Al", 0.1137, 0.6786, 0.8657], ["Al", 0.5747, 0.2165, 0.7714], ["O", 0.8067, 0.8684, 0.651], ["O", 0.7917, 0.2153, 0.9056], ["O", 0.8204, 0.8638, 0.8024], ["Al", 0.3743, 0.5609, 0.8699], ["O", 0.181, 0.81, 0.7508], ["O", 0.0192, 0.4331, 0.7707], ["Al", 0.7615, 0.7204, 0.6399], ["Al", 0.2826, 0.5836, 0.5787], ["O", 0.711, 0.2393, 0.7484], ["Al", 0.4951, 0.7336, 0.5998], ["O", 0.4869, 0.6373, 0.8881], ["O", 0.447, 0.7215, 0.6835], ["O", 0.2012, 0.5066, 0.617], ["O", 0.0431, 0.7522, 0.911], ["La", 0.4017, 0.827, 0.8925], ["O", 0.8177, 0.7867, 0.503], ["Al", 0.5617, 0.1686, 0.5225], ["Al", 0.2496, 0.7445, 0.7905], ["O", 0.4843, 0.0361, 0.8701], ["O", 0.592, 0.9128, 0.8117], ["O", 0.9564, 0.0737, 0.6183], ["O", 0.3412, 0.962, 0.5504], ["La", 0.0256, 0.6328, 0.6038], ["O", 0.4286, 0.2257, 0.5241], ["Al", 0.2807, 0.1233, 0.7981], ["O", 0.5331, 0.807, 0.7557], ["Al", 0.372, 0.359, 0.5155], ["O", 0.6369, 0.3923, 0.6804], ["Al", 0.4747, 0.4486, 0.5905], ["Al", 0.9992, 0.1284, 0.7815], ["O", 0.9275, 0.2231, 0.5262], ["Al", 0.406, 0.0914, 0.7229], ["O", 0.9267, 0.1544, 0.9673], ["Al", 0.0278, 0.5812, 0.784], ["Al", 0.3222, 0.3331, 0.9293], ["Al", 0.1496, 0.9117, 0.6523], ["O", 0.8435, 0.9003, 0.9391], ["Al", 0.9202, 0.9222, 0.6184], ["O", 0.2609, 0.3756, 0.7813], ["O", 0.3776, 0.5045, 0.8201], ["Al", 0.852, 0.9741, 0.835], ["O", 0.1493, 0.7972, 0.8328], ["Al", 0.819, 0.8866, 0.7056], ["O", 0.6048, 0.1089, 0.4745], ["O", 0.3582, 0.6589, 0.7567], ["O", 0.4276, 0.2397, 0.6914], ["O", 0.319, 0.1906, 0.7501], ["La", 0.7089, 0.6532, 0.5453], ["O", 0.0663, 0.63, 0.6774], ["O", 0.8429, 0.3805, 0.9845], ["O", 0.1589, 0.3695, 0.8479], ["O", 0.685, 0.2626, 0.5234], ["O", 0.8761, 0.5773, 0.9439], ["O", 0.1063, 0.8842, 0.5357], ["Al", 0.3068, 0.5238, 0.7718], ["O", 0.7693, 0.3323, 0.8272], ["Al", 0.7611, 0.317, 0.6579], ["O", 0.3661, 0.8084, 0.819], ["Al", 0.0946, 0.128, 0.6072], ["O", 0.1767, 0.5991, 0.7881], ["O", 0.7286, 0.6733, 0.7973], ["O", 0.0991, 0.6215, 0.9816], ["O", 0.8792, 0.3432, 0.6864], ["O", 0.1882, 0.3911, 0.9388], ["O", 0.3725, 0.0105, 0.7746], ["O", 0.3252, 0.1927, 0.9086], ["O", 0.4988, 0.7588, 0.5473], ["Al", 0.0261, 0.1176, 0.5114], ["Al", 0.8502, 0.7242, 0.8235], ["La", 0.6706, 0.6425, 0.9066], ["Al", 0.316, 0.3693, 0.8347], ["O", 0.0692, 0.5494, 0.8943], ["O", 0.2549, 0.973, 0.9256], ["O", 0.196, 0.0103, 0.6134], ["O", 0.7642, 0.3025, 0.6044], ["O", 0.0509, 0.9856, 0.7813], ["Al", 0.9549, 0.689, 0.703], ["Al", 0.0834, 0.9065, 0.7345], ["Al", 0.6317, 0.4362, 0.7324], ["O", 0.1615, 0.2543, 0.6158], ["O", 0.1031, 0.1266, 0.4654], ["Al", 0.6612, 0.1826, 0.9329], ["O", 0.491, 0.3208, 0.6159], ["O", 0.0745, 0.151, 0.9], ["O", 0.9507, 0.9909, 0.4942], ["O", 0.2187, 0.7193, 0.5865], ["O", 0.4211, 0.5923, 0.6023], ["Al", 0.1627, 0.7375, 0.5359], ["Al", 0.7601, 0.6275, 0.7413], ["O", 0.6651, 0.1875, 0.6652], ["O", 0.8299, 0.4507, 0.5416], ["O", 0.6053, 0.4728, 0.5667], ["O", 0.9821, 0.6498, 0.8289], ["O", 0.5524, 0.1024, 0.7373], ["Al", 0.4906, 0.6833, 0.7319], ["O", 0.2544, 0.8162, 0.6653], ["O", 0.966, 0.3521, 0.9115], ["Al", 0.8953, 0.3765, 0.7375], ["Al", 0.6772, 0.8165, 0.7801], ["Al", 0.1445, 0.4773, 0.502], ["Al", 0.1887, 0.3769, 0.5904], ["La", 0.26, 0.6207, 0.6787], ["O", 0.4573, 0.4557, 0.4921], ["O", 0.6271, 0.6421, 0.9776], ["La", 0.7919, 0.113, 0.5715], ["O", 0.1176, 0.1062, 0.5525], ["O", 0.1293, 0.1935, 0.7928], ["O", 0.6722, 0.0413, 0.9473], ["Al", 0.6095, 0.0302, 0.842], ["O", 0.6458, 0.6166, 0.4735], ["O", 0.3799, 0.3584, 0.9772], ["O", 0.3656, 0.4112, 0.8862], ["O", 0.453, 0.8666, 0.6197], ["Al", 0.8539, 0.4312, 0.9338], ["O", 0.6017, 0.8289, 0.9101], ["Al", 0.1063, 0.9369, 0.8301], ["Al", 0.4456, 0.1777, 0.875], ["O", 0.729, 0.4376, 0.9048], ["O", 0.9777, 0.9358, 0.8619], ["O", 0.6023, 0.5839, 0.7335], ["Al", 0.541, 0.286, 0.6626], ["Al", 0.2076, 0.0897, 0.8965], ["O", 0.2792, 0.7747, 0.5029], ["O", 0.036, 0.8387, 0.6288], ["O", 0.3346, 0.4658, 0.7202], ["Al", 0.3691, 0.3245, 0.733], ["O", 0.5796, 0.2405, 0.8899], ["O", 0.775, 0.4672, 0.7468], ["Al", 0.688, 0.1226, 0.7131], ["Al", 0.3959, 0.8553, 0.6688], ["La", 0.4285, 0.0578, 0.6049], ["O", 0.5163, 0.3494, 0.7572], ["O", 0.2108, 0.5806, 0.5317], ["O", 0.2151, 0.0393, 0.8432], ["O", 0.1444, 0.5763, 0.457], ["O", 0.9587, 0.8365, 0.7153], ["Al", 0.4035, 0.8475, 0.5206], ["O", 0.0812, 0.4074, 0.5532], ["O", 0.7881, 0.0223, 0.7196], ["O", 0.2607, 0.6528, 0.8779], ["Al", 0.9291, 0.8394, 0.9007], ["O", 0.4089, 0.8211, 0.9691], ["O", 0.871, 0.9219, 0.5681], ["O", 0.1163, 0.9936, 0.6945], ["Al", 0.9449, 0.2013, 0.9171], ["O", 0.4061, 0.9993, 0.6816], ["O", 0.9208, 0.245, 0.7634], ["O", 0.4574, 0.9038, 0.477], ["O", 0.8414, 0.6739, 0.5985], ["O", 0.8244, 0.7585, 0.8754], ["Al", 0.0165, 0.6219, 0.9367], ["O", 0.3347, 0.4148, 0.5658], ["O", 0.8783, 0.1055, 0.814], ["O", 0.9241, 0.6347, 0.7514], ["Al", 0.9453, 0.8503, 0.5268], ["Al", 0.7144, 0.375, 0.5604], ["O", 0.613, 0.2504, 0.9743], ["O", 0.7362, 0.7872, 0.7317], ["Al", 0.1959, 0.9768, 0.5592], ["Al", 0.0996, 0.4059, 0.8959], ["O", 0.0118, 0.7074, 0.536], ["O", 0.6322, 0.7056, 0.6155], ["O", 0.3715, 0.2248, 0.8301], ["Al", 0.4534, 0.8914, 0.7892], ["O", 0.0047, 0.4299, 0.4824], ["Al", 0.9505, 0.374, 0.5282], ["O", 0.7363, 0.9964, 0.8683], ["O", 0.2375, 0.3573, 0.4917], ["Al", 0.1199, 0.3424, 0.7952], ["Al", 0.7908, 0.2196, 0.7953], ["O", 0.5922, 0.0856, 0.5659], ["Al", 0.713, 0.3165, 0.8741], ["O", 0.6369, 0.1534, 0.8139]]}, "definitions": "The barrier for holes is the channel's valence edge less the insulator's, and that for electrons is the insulator's conduction edge less the channel's. By our own rule, the glass's valence edge passes over one filled level for every 20 anions, which in oxides usually puts it 0.2 to 0.7 eV under the highest, and with nitrogen can put it further. Its conduction edge passes over up to as many empty levels that are spread over fewer than ten atoms.", "run_times": ["r²SCAN and HSE06 on the channel's crystal in our DFT code (8 atoms): 279 s on 16 vCPUs (AMD EPYC).", "melt, quench and vibrations of the glass with PET-MAD, 6 runs (120 atoms): 2,777 to 2,895 s each on 4 vCPUs (AMD EPYC).", "r²SCAN relaxation of the glass in our DFT code, 6 runs (120 atoms): 106 to 367 s each on 16 vCPUs (AMD EPYC, Intel Xeon).", "levels of the glass in our DFT code, once with HSE06 and twice with dielectric-dependent PBE0, 6 runs (120 atoms): 172 to 497 s each on 16 vCPUs (AMD EPYC, Intel Xeon).", "melt and quench of the insulator on the channel with PET-MAD, 10 runs (265 atoms): 664 to 1,689 s each on 16 vCPUs (AMD EPYC, Intel Xeon).", "r²SCAN relaxation of the stack in our DFT code, 10 runs (265 atoms): 257 to 719 s each on 16 vCPUs (AMD EPYC, Intel Xeon)."]}